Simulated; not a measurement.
{"formula": "CsTlGa2I8", "space_group": "P-3", "property": "orbital make-up of the electronic states", "method": {"name": "r²SCAN+rVV10, with Löwdin's projections of the states", "program": "our DFT code", "known_error": "In our tests on 61 crystals, our DFT code and VASP agreed within 0.05 eV on a centre and 1 point on a share nine times in ten, but another choice of orbitals often changes a share by 10 to 60% of itself, and typically moves a centre by 0.1 eV, or by 0.3 for an early metal's d and 0.7 for a metal's p."}, "notes": ["Our DFT code projects the states on free atoms' orbitals, made orthogonal by Löwdin's method, and our own script averages over energy, so counts and shares are approximate.", "A shell's centre is the mean energy of the middle 80% of its filled states, over all its element's atoms, and its marks are the means around their 10% and 90% points. Its count includes its share of the bonds, so a formally empty shell has one too.", "Energies are from the valence-band top, and states are counted down to −17 eV. A shell may have gaps between its marks, so its centre is a mean and needn't be a level. Weight in a distant band can pull a mark far out, and the centre too.", "The shares of the highest filled and the lowest empty state are means over any states that are degenerate with them. Those within 0.3 eV can differ, since a flatter band nearby can outweigh that state.", "The rest of the states lies in shells that aren't named, such as most elements' outer s, or in no orbital, as between the atoms. Most metals' empty p shells aren't projected on, so their neighbours' counts and shares take in part of that weight.", "The empty d shell of Cs isn't projected on, so the other atoms' shares take in part of that weight.", "These states are calculated without spin–orbit coupling, which would split Cs 5p, I 5p and Tl 6p.", "The remaining notes are on the crystal's structure and ground state.", "Without spin–orbit coupling, the gap in r²SCAN+rVV10 of a halide of Tl or Pb is typically about 10% too narrow.", "With spin–orbit coupling a gap in r²SCAN+rVV10 is usually too narrow, so it needn't be nearer the real one than the gap without."], "structure": {"cell": {"a": 7.404, "c": 11.186}, "sites": [["Cs", "1a", 0, 0, 0], ["Tl", "1b", 0, 0, 0.5], ["Ga", "2d", "1/3", "2/3", 0.2308], ["I", "2d", "1/3", "2/3", 0.0029], ["I", "6g", -0.0075, 0.3523, 0.3035]], "relaxed_in": "r²SCAN+rVV10", "starting_structure": "a calculated one from the Alexandria database"}, "values": {"filled_shells": {"Cs 5p": {"electrons_per_atom": 6.0, "centre_eV": -7.62, "lower_mark_eV": -7.6, "upper_mark_eV": -7.6}, "Tl 6s": {"electrons_per_atom": 2.0, "centre_eV": -3.76, "lower_mark_eV": -5.1, "upper_mark_eV": -0.1}, "Tl 6p": {"electrons_per_atom": 1.0, "centre_eV": null, "lower_mark_eV": null, "upper_mark_eV": -0.9}, "Ga 4s": {"electrons_per_atom": 1.1, "centre_eV": -6.94, "lower_mark_eV": -12.4, "upper_mark_eV": -5.3}, "Ga 4p": {"electrons_per_atom": 1.8, "centre_eV": null, "lower_mark_eV": null, "upper_mark_eV": -2.0}, "I 5p": {"electrons_per_atom": 5.2, "centre_eV": -1.45, "lower_mark_eV": -3.5, "upper_mark_eV": -0.4}}, "shares_within_0.3_eV_of_the_valence_band_top_percent": {"I 5p": 81, "Tl 6s": 17, "Ga 4p": 1, "the rest": 1}, "shares_within_0.3_eV_of_the_conduction_band_bottom_percent": {"I 5p": 44, "Ga 4s": 36, "Tl 6p": 9, "Ga 4p": 1, "the rest": 10}, "shares_of_the_highest_filled_state_percent": {"I 5p": 79, "Tl 6s": 19, "the rest": 1}, "shares_of_the_lowest_empty_state_percent": {"I 5p": 41, "Ga 4s": 34, "Tl 6p": 13, "Ga 4p": 1, "the rest": 11}}, "ground_state": {"method": "r²SCAN+rVV10", "program": "our DFT code", "energy_above_hull_meV_per_atom": 24, "magnetic_order": "none"}, "notes_on_the_results": {"notes": ["Part of Tl 6p lies far down, among the s bands, which pull its lower mark down to −11.9 eV, and can pull its centre too, which comes out at −3.34 eV, so neither is given as a value.", "Part of Ga 4p lies far down, among the s bands, which pull its lower mark down to −11.8 eV, and can pull its centre too, which comes out at −5.10 eV, so neither is given as a value.", "The highest energy at which Cs 5p holds most of the states is −7.60 eV, and the next band begins 1.70 eV above that."]}, "run_times": {"this_property": ["Our DFT code, r²SCAN+rVV10 single point with density of states (12 atoms, 48 k-points, 405-point k-mesh for the density of states): 29 s on 16 vCPUs (Intel Xeon)."]}}